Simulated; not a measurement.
{"formula": "ZnWO4", "space_group": "P2/c", "property": "the optical frequencies, with the atoms that move in each", "method": {"name": "lattice dynamics at Γ, starting from the crystal as relaxed in r²SCANh", "program": "our DFT code", "run_in": "r²SCANh", "as_run": ["Our DFT code calculated the vibrations at Γ by perturbation theory in r²SCANh, for the relaxed crystal. The force constants come from a coarser k-mesh than usual, and are corrected by the change that r²SCAN shows between the two."], "in_general": "The harmonic frequencies at the zone centre of the primitive cell are calculated in the ground state's own method and magnetic order, for a metal or an insulator. They leave out the longitudinal shift, anharmonicity and the rest of the zone, so they can't show that a crystal is stable. Against 15 or more crystals' measurements, r²SCAN's and HSE06's highest frequency was typically 2 or 3% off, more if soft. Our DFT code gives the force constants, or VASP the forces on displaced atoms, from which our own scripts take them. The scripts impose the crystal's symmetry and the acoustic sum rule, and find the modes."}, "notes": ["Our DFT code calculated the vibrations at Γ by perturbation theory in r²SCANh, for the relaxed crystal. The force constants come from a coarser k-mesh than usual, and are corrected by the change that r²SCAN shows between the two."], "structure": {"cell": {"a": 4.669, "b": 5.712, "c": 4.901, "beta": 90.59}, "sites": [["Zn", "2e", 0, 0.1801, 0.25], ["W", "2f", 0.5, 0.6831, 0.25], ["O", "4g", 0.2443, 0.1244, 0.5974], ["O", "4g", 0.2838, 0.3942, 0.0632]], "relaxed_in": "r²SCANh", "starting_structure": "a measured one from the Crystallography Open Database"}, "values": {"lowest_optical_vibration_at_Γ_in_cm⁻¹": 88, "highest_vibration_at_Γ_without_the_longitudinal_shift_in_cm⁻¹": 922}, "notes_on_the_results": {"notes": ["Optical vibrations at Γ in cm⁻¹, each with the element that has the largest share of its kinetic energy: 88 (77% W), 124 (62% Zn), 144 (51% Zn), 147 (75% Zn), 157 (79% Zn), 172 (74% Zn), 180 (76% Zn), 195 (73% O), 196 (54% W), 244 (83% O), 264 (86% O), 279 (41% W), 282 (65% O), 283 (98% O), 322 (99% O), 327 (95% O), 347 (88% O), 349 (98% O), 365 (92% O), 417 (98% O), 438 (100% O), 462 (98% O), 516 (98% O), 520 (96% O), 552 (100% O), 556 (90% O), 668 (96% O), 675 (98% O), 719 (97% O), 767 (89% O), 795 (91% O), 880 (99% O), 922 (97% O). In a polar crystal these are the transverse frequencies.", "Each element's frequency in cm⁻¹, if one of its atoms moved in every primitive cell, all in step, with the other atoms held, as a root mean square over sites and directions: Zn 172, W 258 and O 524. The root mean square of all the frequencies at Γ, with the three acoustic ones as zero, is 446 cm⁻¹."]}, "run_times": {"this_calculation": ["Our DFT code, r²SCANh DFPT Γ-point phonons with their ground state (12 atoms, 36 k-points): 26 min on 16 vCPUs (Intel Xeon).", "Our DFT code, r²SCAN DFPT Γ-point phonons with their ground state, 2 runs (12 atoms): 54 s (36 k-points) and 94 s (72 k-points) on 16 vCPUs (Intel Xeon).", "Together these used 7.5 vCPU-hours."]}}